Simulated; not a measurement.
{"step": "Ru(EtCp)* → Ru* + (EtCp)*", "abbreviations": {"EtCp": "ethylcyclopentadienyl, C7H9"}, "face": "RuAl(110)", "about": "Part of a network of reactions for the thermal atomic layer deposition of RuAl on itself. The slab was cut from the crystal at rev-vdW-DF2's lattice (a = 2.993 Å), and is 6.3 Å thick, with its lowest 50% of atoms held and Al and Ru outermost. In rev-vdW-DF2 its surface energy is 42% above that of the lowest face that was tried, (100), at chemical potentials midway between those of the film's equilibria with its two neighbouring solids. In rev-vdW-DF2's tests of this slab with Cl, CO and an adatom, a finer k-mesh than the energies' moved an energy of adsorption by up to 0.007 eV (0.4%), a wider cell (where the site was the same) by 0.01 eV (0.6%), and more held layers by 0.05 eV (2.7%), where the percentages are of those energies' mean size. The clean slab has no moment in rev-vdW-DF2, but r²SCAN+rVV10 has a magnetic state that is 1 meV an atom lower, which isn't used.", "method": "Plane-wave PAW DFT in our DFT code. rev-vdW-DF2 made the structures and vibrations, from starts that learned potentials proposed, and r²SCAN+rVV10, optB88-vdW and RPBE are single points on those structures. optB88-vdW is close kin to rev-vdW-DF2, so their agreement shows little, and RPBE has no dispersion, so it binds large fragments too weakly. A star marks what is adsorbed. Each fragment is alone in its cell on a clean face, where a film that grows is crowded and rough. Energies are electronic, with no zero-point energy unless they say so. The slab is Al32Ru32, with its lowest 32 atoms held, in a cell of 1.01 nm² by 25 Å, with a dipole correction. Its k-mesh is 2×2 shifted for structures and 3×3 for energies, which are extrapolated from a Gaussian smearing of 0.2 eV. Each energy had a search for lower electronic states. rev-vdW-DF2's also tested for a magnet, and the other methods have spin only where it found one. Wavenumbers are with the slab held still, so by the reduced mass the stretch of a bond to one of its atoms is too low, by up to about half where that atom is much the lighter. Reactants and products are each at their lowest found, and apart, from runs that aren't among those timed here. Atoms count as bonded within 1.22 times the sum of their covalent radii plus 0.1 Å, and hollows of different stacking aren't told apart.", "search": "The learned potential PET-MAD began 32 scans, and refined the lowest. Another learned potential climbed from 32 copies of the lowest tops. DFT tried 2 of the lowest paths, and a lower one may exist. Moves between sites and conformers are taken to be faster than the step. One calculator jumped between all these structures, which is the likely cause of any warning on its trajectory's energy.", "known_errors": ["Against 15 barriers of small molecules on Ru, Rh, Ir and NiAl, derived from measurements (three are those of functionals that match molecular beams, one of them RPBE), the mean absolute error was 0.41 eV (46% of the mean size) in rev-vdW-DF2, 0.50 (55%) in r²SCAN+rVV10, 0.35 (39%) in optB88-vdW and 0.16 (18%) in RPBE. On average rev-vdW-DF2 put the 7 from the gas 0.56 eV (77%) too low, the 5 splittings on the surface 0.29 eV (31%) too low and the 3 recombinations 0.28 eV (22%) too high. In rev-vdW-DF2, 29 differences between them of over 0.2 eV (0.87 on average) were 58% off, and 86% had the right sign. So rev-vdW-DF2 missed our pass mark (0.2 eV and 25%, with differences under 50% off and 85% right in sign). RPBE met it. Trends between faces are barely tested. No measured case had a halogen, a precursor or a large ligand, or was on Mo or a silicide.", "In all 26 whole reactions that were checked against tabulated enthalpies (of metal halides, carbonyls and RuO₄), all four methods put the way from the gaseous precursor to the film too far uphill, by a mean 1.6 to 1.9 eV a molecule (47% to 57% of the mean size). Their spread doesn't show this error, and how it's shared among the steps is unknown.", "A random 162 steps were searched again on PET-MAD alone, about three times as hard and from another seed. In rev-vdW-DF2 its top was over 0.1 eV lower (about 14% of a typical barrier) in 24, and that much higher in 11. Only 10 of the lower ones were converged saddles that lead to the products, and those were at most 0.5 eV lower.", "As a test of the program alone, VASP made r²SCAN+rVV10 single points on the same structures for 1099 steps of smaller fragments without spin. Its barriers differed from our DFT code's by a mean 0.004 eV (0.6% of their mean size), and by at most 0.03."], "outcome": "The top is a saddle that was converged on DFT's forces, with a negative curvature along its mode. DFT relaxations from its two sides gave the structures before and after it. Those could stop at 0.05 eV/Å, so either may be a shelf and no true minimum. It's the highest point of a path of several stages, not all of which DFT followed. The reactants are still whole on both sides of this saddle, so it only changes how they're bound. A further search went on from there towards the products, and its top lies 0.04 eV lower in rev-vdW-DF2.", "top_above_the_reactants_eV": {"r²SCAN+rVV10": 2.2, "optB88-vdW": 1.94, "RPBE": 2.05}, "reaction_energy_eV": {"rev-vdW-DF2": 0.93, "r²SCAN+rVV10": 0.97, "optB88-vdW": 1.06, "RPBE": 1.4, "range": "0.47 eV, 43% of their mean size (0.13 eV without RPBE)", "signs": "agree"}, "rates": {"about": "By transition-state theory, at kT/h over the highest in free energy of the top and the two sides, with no tunnelling, diffusion or count of equivalent paths. Where two fragments meet, a constant is per site, and is to be multiplied by both coverages. The adsorbate's atoms vibrate harmonically on a rigid slab, with imaginary modes and those under 50 cm⁻¹ raised to that, which understates the entropy of what is loosely bound.", "°C": [200, 300, 400], "forward": {"rev-vdW-DF2_zero_point_change_to_the_top_eV": -0.06, "rev-vdW-DF2_prefactor_over_the_top_at_300_°C_per_s": "1.4e+13", "log10_rate_constant_per_s": {"rev-vdW-DF2": [-7.8, -4.1, -1.5], "r²SCAN+rVV10": [-9.7, -5.7, -2.8], "optB88-vdW": [-7.0, -3.4, -0.9], "RPBE": [-8.2, -4.4, -1.7], "range": [2.7, 2.3, 1.9], "range_without_RPBE": [2.7, 2.3, 1.9]}}, "backward": {"rev-vdW-DF2_zero_point_change_to_the_top_eV": 0.0, "rev-vdW-DF2_prefactor_over_the_top_at_300_°C_per_s": "9.7e+13", "log10_rate_constant_per_s": {"rev-vdW-DF2": [2.3, 4.4, 5.9], "r²SCAN+rVV10": [0.8, 3.2, 4.8], "optB88-vdW": [4.5, 6.2, 7.4], "RPBE": [7.0, 8.2, 9.2], "range": [6.2, 5.0, 4.4], "range_without_RPBE": [3.7, 3.0, 2.6]}}}, "in_rev-vdW-DF2": {"apart": {"Ru(EtCp)*": "Ru to 2 Al and 2 Ru", "Ru*": "Ru to 2 Al and 2 Ru", "(EtCp)*": "C to 1 Ru (×3); C to 1 Al and 1 Ru (×2)"}, "along_the_path": {"before": {"eV_against_the_top_on_the_structures_mesh": -1.87, "parting_Ru1–C14_Å": 2.27, "bonded": "Ru to 2 Al and 2 Ru"}, "top": {"eV_against_the_top_on_the_structures_mesh": 0.0, "parting_Ru1–C14_Å": 2.27, "bonded": "Ru to 2 Al and 2 Ru"}, "after": {"eV_against_the_top_on_the_structures_mesh": -0.25, "parting_Ru1–C14_Å": 2.19, "bonded": "Ru to 2 Al and 2 Ru; C to 1 Ru; C to 1 Al and 1 Ru (×2)"}}, "at_the_top": {"bonds_to_the_slab_Å": {"Ru1–Ru(s)": [2.24, 2.48], "Ru1–Al(s)": [2.63, 2.65]}, "own_bonds_Å": {"C2–C6": 1.54, "C6–C9": 1.51, "C9–C10": 1.43, "Ru1–C12": 2.34, "C10–C12": 1.44, "Ru1–C14": 2.27, "C12–C14": 1.44, "C9–C16": 1.42, "C14–C16": 1.43}, "bader_charge_e": -0.76, "bader_charges_e": {"Ru1": -0.44, "C2": 0.03, "C6": 0.06, "C9": -0.07, "C10": -0.1, "C12": -0.14, "C14": -0.16, "C16": -0.07}, "work_function_eV": {"clean": 4.91, "with_it": 4.29}, "d_band_centre_of_the_bonded_atoms_when_clean_eV": -0.83, "largest_move_of_a_slab_atom_Å": 0.23, "wavenumbers_cm-1": "64i 35 50 70 92 97 114 139 152 209 216 287 337 388 565 596 607 664 702 771 788 796 810 878 947 980 1006 1017 1024 1039 1182 1193 1244 1280 1291 1322 1351 1353 1414 1431 1438 1450 2875 2937 2939 3007 3011 3054 3093 3104 3107", "structure_Å": "Ru1 0.00 0.00 1.59; C2 -3.33 -4.13 4.61; H3 -3.49 -3.27 5.28; H4 -4.13 -4.87 4.78; H5 -2.37 -4.59 4.88; C6 -3.32 -3.67 3.14; H7 -3.19 -4.56 2.49; H8 -4.31 -3.25 2.89; C9 -2.25 -2.64 2.89; C10 -0.85 -2.89 2.86; H11 -0.39 -3.88 2.83; C12 -0.14 -1.68 3.21; H13 0.88 -1.68 3.59; C14 -1.14 -0.66 3.43; H15 -0.99 0.27 3.99; C16 -2.41 -1.26 3.19; H17 -3.37 -0.74 3.29; Al(s) -1.59 1.52 0.12; Al(s) 1.95 -0.99 0.12; Ru(s) -0.78 -1.08 -0.20; Ru(s) 1.07 1.54 -0.03"}}, "run_times": ["a search for a fragment's poses with the learned potential PET-MAD (81 atoms): 490 s on 16 vCPUs (AMD EPYC).", "a search for a step's saddles with the learned potential PET-MAD, 2 runs (81 atoms): 1,237 to 2,145 s each on 16 vCPUs (AMD EPYC).", "rev-vdW-DF2 search for a saddle and its ends in our DFT code, with the learned potential PET-MAD choosing the steps, 2 runs (81 atoms): 723 to 1,152 s each on 16 vCPUs (AMD EPYC, Intel Xeon).", "rev-vdW-DF2 relaxation of a slab in our DFT code (64 atoms): 22 s on 16 vCPUs (AMD EPYC).", "rev-vdW-DF2 single point on a slab in our DFT code, with a search for lower electronic states, 3 runs (64 to 81 atoms): 15 to 615 s each on 16 vCPUs (AMD EPYC, Intel Xeon).", "r²SCAN+rVV10 single point on a slab in our DFT code, with a search for lower electronic states, 2 runs (64 to 81 atoms): 100 to 202 s each on 16 vCPUs (AMD EPYC, Intel Xeon).", "optB88-vdW single point on a slab in our DFT code, with a search for lower electronic states, 2 runs (64 to 81 atoms): 29 to 64 s each on 16 vCPUs (AMD EPYC).", "RPBE single point on a slab in our DFT code, with a search for lower electronic states, 2 runs (64 to 81 atoms): 24 to 42 s each on 16 vCPUs (AMD EPYC).", "searches for saddles and their ends with a learned potential, and not DFT (81 atoms): 38 s on one shared H100.", "rev-vdW-DF2 force constants of an adsorbate by finite differences in our DFT code, 3 runs (81 atoms): 748 to 2,158 s each on 16 vCPUs (Intel Xeon)."]}